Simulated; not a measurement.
{"reaction": "[La(H₂O)₉]³⁺ + SO₄²⁻ ⇌ [La(SO₄)(H₂O)₈]⁺ + H₂O", "what": "Binding of SO₄²⁻, to give La(III) with 1 × sulfate, at a net charge of +1", "ligand": {"name": "sulfate", "as_a_neutral_molecule": "H₂SO₄", "SMILES_without_its_movable_protons,_and_with_its_donors_numbered": "[O-:1]S([O-:2])(=[O:3])=[O:4]"}, "about": "An equilibrium in water at 25 °C and infinite dilution, of the sort that decides what wet etches, cleans and polishes dissolve and keep in solution. A complex here has one central atom, and is given in its lowest form found, with whatever number of bound waters that has. Ions and ligands are crossed to fill series, so many of these species would really precipitate, polymerise or react further, or form too slowly to be seen, and none of that is considered.", "series": ["Binding of SO₄²⁻, to give M(III) with 1 × sulfate, at a net charge of +1", "Binding of L, with a charge of −2, to give La(III) with 1 × L, at a net charge of +1", "Binding of SO₄²⁻, to give La(III) with n × sulfate, at a net charge of +3 − 2n"], "method": {"solvent": "There are two models of the water, both inside a continuum. The fuller one gives each solute 12 explicit outer waters, beyond any that are bound to its centre. The other has no outer waters. The continuum has no hydrogen bonds, and hydrates small or highly charged ions too weakly, so without outer waters a reaction that neutralises charge is often too favourable by many powers of ten.", "structures": "The learned potential OrbMol-v2, with a cheap continuum and corrections from DFT, searched the number of bound waters, the donors, the protons' places, the shape and the conformation. The lowest forms were then relaxed in B3LYP-D4 by PySCF, in C-PCM water with SMD's radii, with def2-SVP on H to F, def2-TZVP on heavier atoms (less the main groups' f functions), and diffuse functions on N, chalcogens and halogens. They were ranked by their free energy in ωB97M-V, the main method, less 8 kJ/mol for each bound water, which is our estimate of its gain from outer waters. The lowest was given outer waters, as were any close second and any likely form with one or two more bound waters, which may last only among outer ones. The lowest of those was then taken, by that method and the potential's vibrations, or by DFT's own where those were in doubt. It's used in every method. The model with no outer waters uses the form from which that cluster was begun, which needn't be its own lowest. Except under its clusters, a species is described below as it is with no outer waters.", "outer_waters": "The learned potential searched about 250 arrangements of the outer waters on that form, and B3LYP-D4 relaxed the whole of the likeliest cluster in which the solute keeps its protons and ligands. Its vibrations are from one-sided differences of DFT's forces, less the potential's estimate of their anharmonic error. A solute X has the chemical potential of X(H₂O)₁₂, less that of (H₂O)₁₂ at a twelfth of the liquid's concentration. One minimum so stands for the liquid's many arrangements. Bound waters may come off as it relaxes, which leaves more than 12 outer ones, and those further ones are subtracted at water's own chemical potential. The solute's conformation isn't searched again among the waters, so it may keep an inner hydrogen bond that they would really open. A free ligand, or an ion with only water's ligands, usually has the mean of two or three independent searches. Any CCSD(T) value with outer waters is ωB97M-V's, plus what CCSD(T) changes in the reaction without them, in which each proton is for this counted as H₃O⁺ less H₂O. There is none if a species has another form among the waters.", "free_energies": "All methods share the terms for nuclear motion: a rigid rotor with B3LYP-D4's unscaled harmonic vibrations, from differences of its forces, with Grimme's free-rotor entropy for modes under about 100 cm⁻¹. Small imaginary wavenumbers, which waters' nearly free turns often give, count as real. The terms include the spin's multiplicity and the symmetry number, which for a complex and its clusters is that of its donors on the nearest ideal polyhedron, halved if it's chiral and its ligand isn't. A linear complex has the whole molecule's, if that is larger. Other forms, conformers and orbital degeneracy aren't counted. Solutes are at 1 mol/L, and water is the pure liquid.", "stand_ins": "So it searched again, with a closed-shell element standing in for the centre, for the forms and outer waters of [La(H₂O)₉]³⁺, and for the forms and outer waters of [La(SO₄)(H₂O)₈]⁺. DFT relaxed both results with the real element, and the second was taken if it was clearly lower or a new form.", "energies": "Final energies are single points by PySCF, in the def2-TZVPD basis with density fitting, in SMD's continuum of water at 25 °C, with SMD18's radii for Br and I and at least 2 Å for each metal. Elements past Kr have def2's scalar-relativistic core potentials, and there is no other relativity, no spin–orbit coupling and no counterpoise correction. The second continuum is C-PCM, with 1.2 times the van der Waals radii (1.32 Å for H, and at least 2.4 Å for metals) and no surface tensions. The values in a vacuum are on the same structures. There most ions with two or more negative charges don't bind their last electrons, which only the basis holds in.", "water": "With outer waters, a water molecule's chemical potential is the step from (H₂O)₁₂ to (H₂O)₁₃, by the means of about 16 searches of each. Without them, it's that of one molecule in the continuum, at 55.34 mol/L.", "properties": "Charges, spins and Wiberg's bond orders are of ωB97M-V's orbitals in SMD, in intrinsic atomic orbitals that are built on the free atoms' Hartree–Fock orbitals. The frontier levels are that calculation's too, where the lowest empty one is often a diffuse state, and the dipole is about the centre of mass.", "tests": "Of 464 species that were searched again with twice the starts, 13 came out over 14 kJ/mol lower with outer waters, which is 2.5 powers of ten in a constant, and 13 as much higher. The largest fall was 25 kJ/mol. Of 925 searches of outer waters on ions that had several, 1 ended over 25 kJ/mol above their middle one, or the lower of two. Such a stray is left out, but wouldn't be noticed in a complex with a ligand, which nearly always has only one. In 189 reactions with no outer waters, ωB97M-V/def2-QZVPPD was 2.9 kJ/mol from the main method on average (4.2% of their free energies' mean size). In 189 reactions with no outer waters, ωB97M-V by Psi4 was 0.9 kJ/mol from the main method on average (1.3% of their free energies' mean size).", "runs": "The runs below include those on rival forms, whose warnings needn't apply to the forms that are used."}, "results": [{"model": "with 12 outer waters", "equation": "[La(H₂O)₉]³⁺ + SO₄²⁻ ⇌ [La(SO₄)(H₂O)₈]⁺ + H₂O", "known_error": "Against 553 binding constants that were measured, or follow from measured constants, ωB97M-V's values with 12 outer waters were 2.5 powers of ten off on average (50% of their mean size), with a mean error of +1.8. The other methods' average misses were: PBE0-D3(BJ) 3.3, r²SCAN-D4 2.9, CCSD(T) 2.5 (on 131). Between like-charged cases that differ only in the ion or the ligand, the 2741 changes were off by 67% of their measured mean size, and 92% of the 1754 of a power of ten or more had the right sign. Within one oxidation state, the 2708 changes were off by 67% of their measured mean size, and 92% of the 1736 of a power of ten or more had the right sign. The check of ωB97M-V, whose marks were 2 powers of ten, 50% and 85%, was missed. For the 270 with a ligand that we class, like this one, as binding by one donor, the mean error was +0.3, with a standard deviation of 1.9. For the 22 with this case's charges, the mean error was +1.6, with a standard deviation of 1.7. For the 10 with this ion, the mean error was +0.7, with a standard deviation of 3.6. For the 24 with this ligand, the mean error was +0.9, with a standard deviation of 1.7.", "scatter": "Independent searches of one solute's outer waters scatter by about 6 kJ/mol, which here is a standard deviation of about 1.4 in the value.", "log₁₀ K of binding": {"ωB97M-V": 3.9, "PBE0-D3(BJ)": 5.7, "r²SCAN-D4": 4.9}, "agreement": "The 3 methods agree in sign, and span 1.8, or 46% of ωB97M-V's value. They share the structures and the model of the water, whose errors aren't in that spread."}, {"model": "with no outer waters", "equation": "[La(H₂O)₉]³⁺ + SO₄²⁻ ⇌ [La(SO₄)(H₂O)₈]⁺ + H₂O", "known_error": "Against 553 binding constants that were measured, or follow from measured constants, ωB97M-V's values with no outer waters were 9.3 powers of ten off on average (185% of their mean size), with a mean error of +9.3. The other methods' average misses were: PBE0-D3(BJ) 10.0, r²SCAN-D4 10.1, LC-ωPBE-D3(BJ) 10.4, CCSD(T) 9.1 (on 188). Between like-charged cases that differ only in the ion or the ligand, the 2741 changes were off by 121% of their measured mean size, and 93% of the 1754 of a power of ten or more had the right sign. Within one oxidation state, the 2708 changes were off by 120% of their measured mean size, and 93% of the 1736 of a power of ten or more had the right sign. The check of ωB97M-V, whose marks were 2 powers of ten, 50% and 85%, was missed. For the 270 with a ligand that we class, like this one, as binding by one donor, the mean error was +6.9, with a standard deviation of 5.1. For the 22 with this case's charges, the mean error was +14.4, with a standard deviation of 6.3. For the 10 with this ion, the mean error was +6.9, with a standard deviation of 5.5. For the 24 with this ligand, the mean error was +8.6, with a standard deviation of 3.5.", "log₁₀ K of binding": {"ωB97M-V": 7.6, "PBE0-D3(BJ)": 9.0, "r²SCAN-D4": 9.1, "LC-ωPBE-D3(BJ)": 7.8}, "agreement": "The 4 methods agree in sign, and span 1.5, or 20% of ωB97M-V's value. They share the structures and the model of the water, whose errors aren't in that spread.", "in_another_continuum": {"ωB97M-V in C-PCM": 16.8}}], "free_energy's_parts_kJ_per_mol": {"ωB97M-V energy in a vacuum": -2192.9, "ωB97M-V SMD solvation": 2111.8, "B3LYP-D4 nuclear motion, with spin and symmetry": 37.5, "total with no outer waters": -43.6, "ωB97M-V change to the model with outer waters": 21.1, "total with 12 outer waters": -22.5}, "species": [{"species": "[La(H₂O)₉]³⁺", "spin": "singlet", "coordination_number": 9, "shape": "tricapped trigonal prismatic", "bonds_to_the_centre": [{"donor": "H₂O", "B3LYP-D4_lengths_Å": [2.641, 2.646, 2.65, 2.651, 2.655, 2.655, 2.656, 2.662, 2.664], "ωB97M-V_bond_orders": [0.26, 0.25, 0.25, 0.25, 0.25, 0.25, 0.24, 0.24, 0.24]}], "ωB97M-V_charges_e": {"La": 1.75, "H₂O, on average": 0.14}, "most_positive_proton": {"on": "O", "ωB97M-V_charge_e": 0.426, "B3LYP-D4_bond_length_Å": 0.97}, "ωB97M-V_levels_eV": {"highest filled": -12.187, "lowest empty": 0.184}, "ωB97M-V_dipole_D": 1.79, "ωB97M-V_SMD_solvation_energy_kJ_per_mol": -1807.2, "B3LYP-D4_zero_point_energy_kJ_per_mol": 554.2, "symmetry_number": 6, "searched": {"relaxations by the learned potential": 528, "constitutions ranked by DFT": 21, "forms that DFT began to relax": 13}, "other_forms": [{"form": "[La(H₂O)₈]³⁺", "spin": "singlet", "shape": "square antiprismatic", "donors": {"H₂O": 8}, "free_energy_above_it_with_no_outer_waters_kJ_per_mol": {"ωB97M-V": 7.3, "PBE0-D3(BJ)": 3.0, "r²SCAN-D4": 10.3, "LC-ωPBE-D3(BJ)": 1.9}}, {"form": "[La(H₂O)₁₀]³⁺", "spin": "singlet", "shape": "bicapped square antiprismatic", "donors": {"H₂O": 10}, "free_energy_above_it_with_no_outer_waters_kJ_per_mol": {"ωB97M-V": 26.3, "PBE0-D3(BJ)": 30.6, "r²SCAN-D4": 25.0, "LC-ωPBE-D3(BJ)": 33.5}}], "forms_compared_with_outer_waters": {"about": "Each is from its own search, and as DFT left it. Their free energies are by ωB97M-V and the learned potential's vibrations, and are unsure by about 10 kJ/mol. ", "forms": [{"form": "[La(H₂O)₉]³⁺", "spin": "singlet", "shape": "capped square antiprismatic", "donors": {"H₂O": 9}, "free_energy_kJ_per_mol": 0}, {"form": "[La(H₂O)₈]³⁺", "spin": "singlet", "shape": "dodecahedral", "donors": {"H₂O": 8}, "free_energy_kJ_per_mol": 6}]}, "its_clusters_with_outer_waters": [{"hydrogen_bonds_given_to_the_outer_waters": 17, "hydrogen_bonds_taken_from_them": 7, "ωB97M-V_charge_on_them_e": 0.63, "B3LYP-D4_bonds_to_the_centre_Å": {"H₂O": [2.608, 2.65, 2.668, 2.682, 2.689, 2.706, 2.726, 2.734, 2.77]}, "ωB97M-V_chemical_potential_less_that_with_no_outer_waters_kJ_per_mol": 7.0}, {"hydrogen_bonds_given_to_the_outer_waters": 17, "hydrogen_bonds_taken_from_them": 4, "ωB97M-V_charge_on_them_e": 0.75, "B3LYP-D4_bonds_to_the_centre_Å": {"H₂O": [2.608, 2.616, 2.645, 2.663, 2.668, 2.675, 2.704, 2.715, 2.719]}, "ωB97M-V_chemical_potential_less_that_with_no_outer_waters_kJ_per_mol": -7.0}]}, {"species": "SO₄²⁻", "spin": "singlet", "ωB97M-V_most_negative_donor's_charge_e": -1.14, "ωB97M-V_levels_eV": {"highest filled": -9.054, "lowest empty": 1.174}, "ωB97M-V_dipole_D": 0.01, "ωB97M-V_SMD_solvation_energy_kJ_per_mol": -984.4, "B3LYP-D4_zero_point_energy_kJ_per_mol": 39.5, "symmetry_number": 12, "searched": {"relaxations by the learned potential": 176, "constitutions ranked by DFT": 1, "forms that DFT began to relax": 1}, "its_clusters_with_outer_waters": [{"hydrogen_bonds_given_to_the_outer_waters": 0, "hydrogen_bonds_taken_from_them": 10, "ωB97M-V_charge_on_them_e": -0.57, "ωB97M-V_chemical_potential_less_that_with_no_outer_waters_kJ_per_mol": -30.4}, {"hydrogen_bonds_given_to_the_outer_waters": 0, "hydrogen_bonds_taken_from_them": 9, "ωB97M-V_charge_on_them_e": -0.55, "ωB97M-V_chemical_potential_less_that_with_no_outer_waters_kJ_per_mol": -24.2}, {"hydrogen_bonds_given_to_the_outer_waters": 0, "hydrogen_bonds_taken_from_them": 10, "ωB97M-V_charge_on_them_e": -0.57, "ωB97M-V_chemical_potential_less_that_with_no_outer_waters_kJ_per_mol": -30.1}]}, {"species": "[La(SO₄)(H₂O)₈]⁺", "spin": "singlet", "coordination_number": 9, "shape": "capped square antiprismatic", "bonds_to_the_centre": [{"donor": "sulfuryl O of SO₄", "B3LYP-D4_lengths_Å": [2.635], "ωB97M-V_bond_orders": [0.28]}, {"donor": "H₂O", "B3LYP-D4_lengths_Å": [2.623, 2.624, 2.656, 2.657, 2.659, 2.66, 2.669, 2.676], "ωB97M-V_bond_orders": [0.27, 0.27, 0.25, 0.24, 0.24, 0.24, 0.24, 0.23]}], "ωB97M-V_charges_e": {"La": 1.7, "SO₄": -1.59, "H₂O, on average": 0.11}, "most_positive_proton": {"on": "O", "ωB97M-V_charge_e": 0.426, "B3LYP-D4_bond_length_Å": 0.97}, "ωB97M-V_levels_eV": {"highest filled": -9.874, "lowest empty": 0.319}, "ωB97M-V_dipole_D": 30.3, "ωB97M-V_SMD_solvation_energy_kJ_per_mol": -649.0, "B3LYP-D4_zero_point_energy_kJ_per_mol": 545.1, "symmetry_number": 4, "searched": {"relaxations by the learned potential": 1320, "constitutions ranked by DFT": 139, "forms that DFT began to relax": 32}, "other_forms": [{"form": "[La(SO₄)(H₂O)₇]⁺", "spin": "singlet", "shape": "capped square antiprismatic", "donors": {"sulfuryl O of SO₄": 2, "H₂O": 7}, "free_energy_above_it_with_no_outer_waters_kJ_per_mol": {"ωB97M-V": -17.1, "PBE0-D3(BJ)": -12.7, "r²SCAN-D4": -13.0, "LC-ωPBE-D3(BJ)": -18.2}}, {"form": "[La(SO₄)(H₂O)₇]⁺", "spin": "singlet", "shape": "square antiprismatic", "donors": {"sulfuryl O of SO₄": 1, "H₂O": 7}, "free_energy_above_it_with_no_outer_waters_kJ_per_mol": {"ωB97M-V": -6.8, "PBE0-D3(BJ)": -9.1, "r²SCAN-D4": -3.8, "LC-ωPBE-D3(BJ)": -11.8}}], "B3LYP-D4_harmonic_wavenumbers_cm⁻¹": "32 42 48 63 65 75 78 85 87 93 93 100 102 111 117 118 124 128 132 135 145 185 196 209 211 220 221 226 238 244 249 253 259 263 270 277 286 310 316 343 356 360 372 377 386 420 448 486 494 540 564 581 584 609 829 856 948 1004 1041 1125 1555 1560 1562 1562 1565 1568 1585 1598 3236 3251 3654 3663 3759 3760 3760 3761 3809 3811 3812 3813 3837 3839 3840 3840", "B3LYP-D4_atoms_Å": "La 0.000 0.000 0.000; O 2.248 0.333 -1.333; S 3.545 1.057 -1.057; O 4.455 0.894 -2.196; O 3.221 2.493 -0.831; O 4.131 0.471 0.182; O -2.241 1.419 -0.198; O -1.885 -1.481 -1.142; O -0.653 -2.016 1.602; O 0.765 2.498 0.245; O 1.164 -2.152 -1.043; O -0.149 0.874 -2.525; O -0.788 0.904 2.384; O 2.020 -0.322 1.642; H -2.611 -0.986 -1.553; H -0.550 0.264 -3.163; H 0.180 3.119 -0.215; H 1.442 -2.830 -0.407; H -2.309 1.953 -1.006; H -1.015 -2.799 1.159; H -0.622 0.309 3.132; H 1.951 0.216 2.446; H 1.666 2.622 -0.161; H 2.870 -0.045 1.203; H -1.581 -2.101 -1.824; H -2.372 2.046 0.531; H 0.072 -2.349 2.155; H 0.815 0.810 -2.671; H -0.350 1.737 2.620; H 1.980 -1.686 -1.306", "forms_compared_with_outer_waters": {"about": "Each is from its own search, and as DFT left it. Their free energies are by ωB97M-V and B3LYP-D4's vibrations, since the learned potential's were in doubt here.", "forms": [{"form": "[La(SO₄)(H₂O)₈]⁺", "spin": "singlet", "shape": "capped square antiprismatic", "donors": {"sulfuryl O of SO₄": 1, "H₂O": 8}, "free_energy_kJ_per_mol": 0}, {"form": "[La(SO₄)(H₂O)₇]⁺", "spin": "singlet", "shape": "capped square antiprismatic", "donors": {"sulfuryl O of SO₄": 2, "H₂O": 7}, "free_energy_kJ_per_mol": 10}]}, "its_clusters_with_outer_waters": [{"hydrogen_bonds_given_to_the_outer_waters": 13, "hydrogen_bonds_taken_from_them": 9, "ωB97M-V_charge_on_them_e": 0.3, "B3LYP-D4_bonds_to_the_centre_Å": {"sulfuryl O of SO₄": [2.513], "H₂O": [2.657, 2.659, 2.66, 2.674, 2.682, 2.707, 2.74, 2.767]}, "ωB97M-V_chemical_potential_less_that_with_no_outer_waters_kJ_per_mol": -16.2}], "the_first_cluster's_B3LYP-D4_atoms_Å": "La 0.000 0.000 0.000; O 2.271 0.567 -0.913; S 3.543 1.275 -0.596; O 4.333 1.402 -1.837; O 3.215 2.623 -0.044; O 4.276 0.485 0.430; O -2.292 1.421 -0.235; O -1.648 -1.638 -1.325; O -0.687 -2.023 1.582; O 0.423 2.648 0.042; O 1.348 -2.144 -0.814; O -0.016 0.736 -2.640; O -0.954 0.709 2.376; O 1.924 0.074 1.987; H -2.586 -1.365 -1.169; H -0.454 0.062 -3.206; H -0.041 3.035 -0.725; H 0.876 -2.981 -0.637; H -2.149 1.995 -1.021; H -0.709 -2.869 1.088; H -0.661 0.088 3.059; H 1.940 0.967 2.398; H 1.381 2.807 -0.096; H 2.812 0.006 1.576; H -1.507 -1.637 -2.300; H -2.415 2.075 0.501; H -0.043 -2.155 2.315; H 0.896 0.805 -3.005; H -0.706 1.603 2.713; H 2.269 -2.235 -0.439; O -0.245 3.244 3.152; H 0.721 3.189 2.948; H -0.309 3.450 4.097; O -0.714 -3.993 -0.362; H -1.152 -4.838 -0.539; H -1.231 -3.293 -0.830; O 3.629 -3.450 2.627; H 3.438 -4.395 2.533; H 2.799 -3.054 2.987; O 3.858 -2.283 0.122; H 4.095 -1.339 0.249; H 3.821 -2.677 1.026; O 2.524 0.691 -3.840; H 2.732 1.118 -4.684; H 3.226 0.973 -3.207; O 1.361 -2.103 3.440; H 1.620 -1.230 3.044; H 1.221 -1.942 4.385; O 2.379 2.753 2.581; H 2.772 2.797 1.676; H 3.092 2.977 3.198; O -0.873 -1.533 -3.941; H -1.255 -1.743 -4.805; H 0.081 -1.816 -3.957; O 1.757 -2.009 -3.573; H 2.105 -1.102 -3.720; H 1.653 -2.073 -2.595; O -1.261 3.059 -2.203; H -0.808 2.270 -2.593; H -1.555 3.612 -2.941; O -2.553 3.451 1.576; H -3.285 3.366 2.206; H -1.743 3.471 2.132; O -4.064 -0.603 -0.618; H -4.702 -0.397 -1.318; H -3.560 0.235 -0.466"}], "run_times": ["a search by a learned potential (OrbMol-v2, with a cheap continuum), with single points by B3LYP-D4 in C-PCM water in PySCF, 3 runs (3 to 31 atoms): 18 to 610 s each on 8 vCPUs (AMD EPYC).", "relaxation of the likeliest forms by B3LYP-D4 in C-PCM water, in PySCF, 8 runs (18 to 31 atoms): 201 to 1,680 s each on 8 vCPUs (AMD EPYC, Intel Xeon).", "a search by a learned potential (OrbMol-v2, with a cheap continuum), with single points and forces by B3LYP-D4 in C-PCM water in PySCF (31 atoms): 472 s on 8 vCPUs (AMD EPYC).", "a search by a learned potential (OrbMol-v2, with a cheap continuum and a closed-shell stand-in for the centre), with single points by B3LYP-D4 in C-PCM water in PySCF (28 atoms): 480 s on 8 vCPUs (AMD EPYC).", "a search by a learned potential (OrbMol-v2, with a cheap continuum and a closed-shell stand-in for the centre), with single points and forces by B3LYP-D4 in C-PCM water in PySCF (31 atoms): 455 s on 8 vCPUs (Intel Xeon).", "relaxation of the likeliest forms by B3LYP-D4 in C-PCM water, in PySCF, 2 runs (3 to 5 atoms): 17 to 28 s each on 4 vCPUs (AMD EPYC).", "vibrations by B3LYP-D4 in C-PCM water, in PySCF, 2 runs (3 to 5 atoms): 5 to 33 s each on 4 vCPUs (AMD EPYC).", "def2-TZVPD single points in PySCF, in four functionals in SMD water, and in ωB97M-V also in C-PCM and a vacuum, 12 runs (3 to 28 atoms): 11 to 1,050 s each on 4 vCPUs (AMD EPYC, Intel Xeon).", "def2-TZVPD single points in PySCF, with no result as it ran out of memory, 2 runs: 41 to 49 s each on 4 vCPUs (AMD EPYC, Intel Xeon).", "def2-TZVPD single points in PySCF, in four functionals in SMD water, and in ωB97M-V also in C-PCM and a vacuum, 9 runs (27 to 31 atoms): 628 to 1,052 s each on 8 vCPUs (AMD EPYC, Intel Xeon).", "vibrations by B3LYP-D4 in C-PCM water, in PySCF, 8 runs (25 to 31 atoms): 797 to 1,531 s each on 16 vCPUs (AMD EPYC, Intel Xeon).", "a search of outer waters by a learned potential (OrbMol-v2, with a cheap continuum), 9 runs (41 to 66 atoms): 668 to 1,600 s each on 32 vCPUs (AMD EPYC, Intel Xeon).", "relaxation with outer waters by B3LYP-D4 in C-PCM water, in PySCF, 11 runs (41 to 64 atoms): 546 to 1,263 s each on 16 vCPUs (AMD EPYC, Intel Xeon).", "a search of outer waters by a learned potential (OrbMol-v2, with a cheap continuum), with a closed-shell stand-in for the centre, 6 runs (61 to 66 atoms): 1,634 to 3,139 s each on 32 vCPUs (AMD EPYC).", "def2-TZVPD single points in PySCF, in three functionals in SMD water, 6 runs (61 to 66 atoms): 777 to 1,383 s each on 32 vCPUs (AMD EPYC, Intel Xeon).", "vibrations with outer waters by B3LYP-D4 in C-PCM water, in PySCF, 17 runs (41 to 66 atoms): 1,433 to 4,300 s each on 32 vCPUs (AMD EPYC, Intel Xeon).", "def2-TZVPD single points in PySCF, in three functionals in SMD water, 3 runs (41 atoms): 486 to 652 s each on 16 vCPUs (AMD EPYC).", "a search by a learned potential (OrbMol-v2, with a cheap continuum), with single points by B3LYP-D4 in C-PCM water in PySCF (30 atoms): 480 s on 16 vCPUs (AMD EPYC).", "a search by a learned potential (OrbMol-v2, with a cheap continuum), with single points and forces by B3LYP-D4 in C-PCM water in PySCF, 2 runs (30 to 33 atoms): 1,056 to 1,163 s each on 16 vCPUs (AMD EPYC).", "relaxation of the likeliest forms by B3LYP-D4 in C-PCM water, in PySCF, 4 runs (27 to 30 atoms): 389 to 1,666 s each on 16 vCPUs (AMD EPYC, Intel Xeon).", "a search by a learned potential (OrbMol-v2, with a cheap continuum and a closed-shell stand-in for the centre), with single points by B3LYP-D4 in C-PCM water in PySCF (30 atoms): 681 s on 16 vCPUs (AMD EPYC).", "a search by a learned potential (OrbMol-v2, with a cheap continuum and a closed-shell stand-in for the centre), with single points and forces by B3LYP-D4 in C-PCM water in PySCF, 2 runs (27 to 30 atoms): 842 to 1,532 s each on 16 vCPUs (AMD EPYC).", "relaxation with outer waters by B3LYP-D4 in C-PCM water, in PySCF, 4 runs (63 to 66 atoms): 812 to 1,287 s each on 32 vCPUs (AMD EPYC, Intel Xeon)."]}